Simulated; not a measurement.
{"formula": "Tl2Co3RuF12", "space_group": "C2/m", "property": "magnetic ordering temperature, exchange couplings and magnons", "method": {"name": "r²SCAN+U (U = 2.3 eV on Co) fit to collinear orders' energies, with a classical Monte Carlo", "program": "The DFT code and UppASD 6.0.2", "known_error": "On oxides and fluorides with a U it was mostly too low, and came within a quarter of the measured ordering temperature for 7 of 9 in our first test but only 1 of 11 in a second, where it gave 0.1 to 2 times the measured one, and it was far too high for a ferromagnetic iodide."}, "notes": ["These values belong to the calculated collinear order, which may well not be the real one, and another order would have others.", "The couplings are from the energies of collinear orders, with the relaxed crystal held. 25 runs were made, in cells of up to 36 atoms. The k-meshes have 32 to 64 points.", "The model leaves out anisotropy, which can hold a collinear order against a small gain.", "The Curie–Weiss temperature is much rougher than an ordering temperature, and can have the wrong sign where couplings compete.", "A coupling's neighbours are the number of such pairs that an atom of its first site has, on average.", "With a U the couplings and magnons may still be too strong. Classical spins order too low, which can hide that in the temperature.", "An element's sites are numbered as they come in the structure.", "The values leave out spin–orbit coupling.", "The remaining notes are on the crystal's structure and ground state.", "The magnetic orders were compared without spin–orbit coupling, which is strong on Ru, and can change which is lowest.", "r²SCAN+U can choose the wrong magnetic order, or give one to a crystal that really has none."], "caution": "Some of these results are doubtful; see the notes after them.", "structure": {"cell": {"a": 12.768, "b": 7.414, "c": 7.53, "beta": 124.67}, "sites": [["Tl", "4i", 0.3601, 0, 0.7203], ["Co", "2a", 0, 0, 0], ["Co", "4e", 0.25, 0.25, 0], ["Ru", "2c", 0, 0, 0.5], ["F", "4i", 0.069, 0, 0.3274], ["F", "4i", 0.3173, 0, 0.0356], ["F", "8j", 0.1209, 0.1873, 0.6678], ["F", "8j", 0.1253, 0.195, 0.0704]], "relaxed_in": "r²SCAN+U (U = 2.3 eV on Co)", "starting_structure": "a calculated one from the Alexandria database"}, "values": {"curie_temperature_K": null, "mean_field_temperature_K": null, "curie_weiss_temperature_K": -25, "model_keeps_the_order": false, "magnon_bandwidth_meV": null, "mean_spins_with_what_they_induce_μB": {"Co2": 3.0, "Co1": 3.0, "Ru": 2.0}, "chief_couplings": [{"pair": "Co2–Co1", "distance_Å": 3.69, "neighbours": 2, "spins": "opposed", "J_meV": -1.44}, {"pair": "Co2–Co1", "distance_Å": 6.41, "neighbours": 2, "spins": "opposed", "J_meV": -0.12}, {"pair": "Co2–Co1", "distance_Å": 6.56, "neighbours": 2, "spins": "opposed", "J_meV": -0.14}, {"pair": "Co2–Co2", "distance_Å": 3.71, "neighbours": 2, "spins": "parallel", "J_meV": -2.64}, {"pair": "Co2–Co2", "distance_Å": 6.38, "neighbours": 2, "spins": "parallel", "J_meV": -0.2}, {"pair": "Co2–Ru", "distance_Å": 3.76, "neighbours": 2, "spins": "opposed", "J_meV": -1.44}, {"pair": "Co1–Ru", "distance_Å": 3.77, "neighbours": 2, "spins": "parallel", "J_meV": 3.45}, {"pair": "Co1–Ru", "distance_Å": 6.43, "neighbours": 4, "spins": "parallel", "J_meV": 0.06}, {"pair": "Co1–Co1", "distance_Å": 7.38, "neighbours": 4, "spins": "parallel", "J_meV": 0.23}]}, "ground_state": {"method": "r²SCAN+U", "program": "dft", "energy_above_hull_meV_per_atom": 51, "magnetic_order": "ferrimagnetic", "kind_of_order_is_decided_in_this_method": false}, "notes_on_the_results": {"notes": ["They are fitted to E = −Σ J e·e over pairs of unit vectors, so a positive J favours parallel spins. There are 16 couplings, out to 7.4 Å, which take in those of longer bonds. Of the couplings, 7 are too small to tell from none, and taken as none. The fit has no separate term for 2 bonds within that reach, the shortest at 7.41 Å, so their couplings are either missing or taken in by others. The fit misses the energies by 0.10 meV per spin, where those energies span 7.0 meV per spin. With only 7 of the couplings it misses by 0.15, so the others may be standing in for something else, and the results are rough.", "All of one atom's couplings add up to: Co2 +0.58, Co1 +14.8, Ru +12.9 meV. In such a sum each counts as positive where it favours this order. In the model, parallel spins lie 6.3 meV per spin above this order, with the structure held.", "Cooled in UppASD, the model ends in a spiral or canted state, 0.57 meV per spin below this order. That gain is 13.7% of the cooled state's energy. In that state the Co2–Co2 pairs at 3.71 Å that are parallel in this order have a mean cosine of −0.39, and the Co2–Ru pairs at 3.76 Å that are opposed in this order have a mean cosine of −0.55.", "In a classical Monte Carlo (UppASD) the cooled state orders at 19 K, against 39 K in mean field. Since that state isn't the collinear order that was calculated, neither of its temperatures is given as a value. In a ferrimagnet the Curie–Weiss temperature describes only the susceptibility far above the transition, and says little about the transition itself.", "With the same couplings, quantum spins that all had one S would have mean-field and Curie–Weiss temperatures (S + 1)/S times as large as these classical ones. But the model's moments differ in size, and if the real spins do too, no such factor holds.", "The remaining notes are on the crystal's structure and ground state.", "The crystal's relaxation moved far from the starting structure.", "The crystal's relaxation began in space group R-3m with 18 atoms in the primitive cell, and didn't keep that symmetry.", "The magnetic order is undecided, since the lowest states are too close to rank with confidence.", "The gap depends on the order: in r²SCAN+U and on the same k-points, another state, with opposed spins and no net moment, has a gap that is 0.14 eV wider.", "The crystal has moments on Ru, which has no U, and in our tests on such compounds the gap in r²SCAN+U was typically a third of HSE06's."]}, "run_times": {"this_property": ["r²SCAN+U single point, 25 runs (spin-polarised): from 8 s (18 atoms, 4×4×4 k-mesh) to 2.2 min (36 atoms, 36 k-points) on 16 vCPUs, summing to 21 min.", "UppASD, classical Heisenberg Monte Carlo temperature scan with the model's ground state (4 spins and 28 couplings per cell, supercells of some thousands of spins): 38 s on 16 vCPUs (AMD EPYC).", "Together these used 5.8 vCPU-hours."]}}